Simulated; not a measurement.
{"series": "Core levels of the products of the adsorption of the hydrogen halides on bare Cu(111)", "what_changes": "the halogen", "about": "These values are gathered from the members' own records, and the series may have further members that aren't given here. A pair of members is compared in the methods that have both. The methods disagree on it if two put it in opposite orders, each by more than any stated margin, and it's otherwise too close to tell if one is within that margin. Signs are counted likewise. A percentage is null where the mean size is within the margin. Agreement between methods doesn't show that they're right.", "quantities": [{"quantity": "shift of the named atom's line from the free molecule's, in eV", "methods_and_checks": ["Plane-wave PAW DFT in VASP 6.6.1, as the difference of total energies with and without a core hole, corrected on a surface for the hole's periodic images. Each functional takes the same structure, which r²SCAN+rVV10 in our DFT code relaxed, mostly from a learned potential's proposal. Each element's binding energies are tied to one measured line, so the functionals' agreement on their size shows little, and it's their changes between members that test them. The runs have a frozen core, and on our test molecules r²SCAN's 2p shifts of Al, Si, P and S were on average 6 to 7% larger than all-electron PySCF's, by up to 0.6 eV, and some metals' were off by as large a share or more. A small shift whose initial- and final-state parts nearly cancel can be off by a larger one. A member with unlike atoms of an element gives the sort that its note names. Unless the quantity names an element, that atom can be of another element from one member to the next, as the one that binds comes first. Outside metals each face has its own zero, its vacuum level, so a change of binding energy between faces includes that of their potentials, and spectra wouldn't show it as it stands. Members can differ in their site and coverage, and their own records have the known errors."], "members": [{"member": "HBr", "note": "3d5/2 of Br, bonded to 3 Cu of the surface; counted from free HBr's Br bonded to H", "r²SCAN": -3.79, "RPBE": -3.92, "PBEsol": -3.65}, {"member": "HI", "note": "3d5/2 of I, bonded to 3 Cu of the surface; counted from free HI's I bonded to H; its sort is unchecked against measurements", "r²SCAN": -3.3, "RPBE": -3.46, "PBEsol": -3.19}], "agreement": {"margin": 0.1, "all methods": {"on_each_member's_sign": {"agree": 2, "disagree": 0}, "on_each_pair's_order": {"agree": 1, "disagree": 0}}, "RPBE against r²SCAN": {"on_each_member's_sign": {"agree": 2, "disagree": 0}, "on_each_pair's_order": {"agree": 1, "disagree": 0}, "mean_difference": -0.145, "mean_absolute_difference_as_percent_of_the_mean_size": 4.1, "mean_absolute_difference_in_changes_between_members_as_percent_of_their_mean_size": 6.1}, "PBEsol against r²SCAN": {"on_each_member's_sign": {"agree": 2, "disagree": 0}, "on_each_pair's_order": {"agree": 1, "disagree": 0}, "mean_difference": 0.125, "mean_absolute_difference_as_percent_of_the_mean_size": 3.5, "mean_absolute_difference_in_changes_between_members_as_percent_of_their_mean_size": 6.1}}}, {"quantity": "shift from the substrate's own line, of a surface atom that the species has changed, in eV", "methods_and_checks": ["Plane-wave PAW DFT in VASP 6.6.1, as the difference of total energies with and without a core hole, corrected on a surface for the hole's periodic images. Each functional takes the same structure, which r²SCAN+rVV10 in our DFT code relaxed, mostly from a learned potential's proposal. Each element's binding energies are tied to one measured line, so the functionals' agreement on their size shows little, and it's their changes between members that test them. The runs have a frozen core, and on our test molecules r²SCAN's 2p shifts of Al, Si, P and S were on average 6 to 7% larger than all-electron PySCF's, by up to 0.6 eV, and some metals' were off by as large a share or more. A small shift whose initial- and final-state parts nearly cancel can be off by a larger one. A member with unlike atoms of an element gives the sort that its note names. Unless the quantity names an element, that atom can be of another element from one member to the next, as the one that binds comes first. Outside metals each face has its own zero, its vacuum level, so a change of binding energy between faces includes that of their potentials, and spectra wouldn't show it as it stands. Members can differ in their site and coverage, and their own records have the known errors."], "members": [{"member": "HBr", "note": "2p3/2 of surface Cu bonded to 9 Cu, and to Br of the species", "r²SCAN": -0.19, "RPBE": -0.2, "PBEsol": -0.2}, {"member": "HI", "note": "2p3/2 of surface Cu bonded to 9 Cu, and to I of the species; its sort is unchecked against measurements", "r²SCAN": -0.1, "RPBE": -0.11, "PBEsol": -0.11}], "agreement": {"margin": 0.1, "all methods": {"on_each_member's_sign": {"agree": 1, "disagree": 0, "too_close_to_tell": 1}, "on_each_pair's_order": {"agree": 0, "disagree": 0, "too_close_to_tell": 1}}, "RPBE against r²SCAN": {"on_each_member's_sign": {"agree": 1, "disagree": 0, "too_close_to_tell": 1}, "on_each_pair's_order": {"agree": 0, "disagree": 0, "too_close_to_tell": 1}, "mean_difference": -0.01, "mean_absolute_difference_as_percent_of_the_mean_size": 6.9, "mean_absolute_difference_in_changes_between_members_as_percent_of_their_mean_size": null}, "PBEsol against r²SCAN": {"on_each_member's_sign": {"agree": 1, "disagree": 0, "too_close_to_tell": 1}, "on_each_pair's_order": {"agree": 0, "disagree": 0, "too_close_to_tell": 1}, "mean_difference": -0.01, "mean_absolute_difference_as_percent_of_the_mean_size": 6.9, "mean_absolute_difference_in_changes_between_members_as_percent_of_their_mean_size": null}}}]}